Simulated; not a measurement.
{"material": "amorphous Sb₃₉Ge₂₂Se₃₉", "family": "selector and phase-change alloys", "design": {"base": "Ge", "second": "Sb", "second_percent": 39, "third": "Se", "third_percent": 39, "fourth": null, "fourth_percent": 0}, "nominal_atomic_percent": {"Ge": 22.0, "Sb": 39.0, "Se": 39.0}, "method": "One cell of this glass, which learned potentials quenched from the melt and DFT then relaxed. One cell's values scatter about the glass's. The melts were cooled under a load, which was chosen to bring six trial glasses near their measured densities. So fast a quench leaves more disorder than a real glass has, and the composition may really crystallise or unmix. VASP then calculated the cells in r²SCAN+rVV10 at one k-point, without spin. A cell counts as relaxed if no force is over 0.15 eV/Å. A learned potential proposes how the ions follow a strain or a field, and directions in which it slides are pinned. That can leave one cell's modulus a fifth too high. The moduli are Voigt's averages, an upper bound. Neighbours are counted within 0.4 Å of the sum of their covalent radii but not across four-membered rings, and their means are over the atoms. The mean bond length averages each kind of bond's median. The formation energy is from the elements' crystals and molecules, whose runs had their own cutoff and k-meshes, with no correction. The electrons' responses are plain r²SCAN's. The spectrum is of independent electrons on a finer mesh, with the empty bands raised by HSE06's shift. Tauc's line is fitted where α is 100,000 to 400,000 per cm. The index is at 1550 nm, from that spectrum alone. The index leaves out the defects' absorption, below the Tauc gap or under 0.25 eV in r²SCAN. A nearly gapless cell's index can be a fifth from the others'.", "check_against_measurements": {"summary": "Against measurements on chalcogenide films and glasses, this method's mean error, and its root-mean-square error in a change, were: density 3% low and 4% (32 cases, and 1 with no value); Young's modulus 14% low and 20% (32 cases); index 7% high and 11% (18 cases); dielectric constant κ 4% high and 24% (8 cases, and 2 with no value); Tauc gap 22% low and 29% (27 cases). Over amorphous materials of all sorts, they were 1% high and 2% for 50 bond lengths, and 1% high and 13% for 53 coordination numbers. Between like materials the Tauc gap did no better than predicting no change. There were too few cases to judge dielectric constant κ. No formation energy or thermal conductivity was compared.", "properties": {"density": {"bar": "met", "least_change_taken_as_resolved": "10%"}, "Young's modulus": {"bar": "missed, with an error in a change of 20%, against a bar of 13% and 44% for predicting no change", "least_change_taken_as_resolved": "22%"}, "refractive index": {"bar": "missed, with an error in a change of 11%, against a bar of 3.5% and 22% for predicting no change", "least_change_taken_as_resolved": "13%"}, "mean bond length": {"bar": "missed, with an error in a change of 2.7% among films, against a bar of 2% and 22% for predicting no change", "least_change_taken_as_resolved": "4%"}, "mean coordination number": {"bar": "missed, with an error in a change of 13% (15% among films), against a bar of 10% and 69% for predicting no change", "least_change_taken_as_resolved": "17%"}}, "failed": {"Tauc gap, between like materials": "an error in a change of 29%, against a bar of 9% and 24% for predicting no change"}}, "atoms_in_the_cell": {"Ge": 22, "Sb": 38, "Se": 38}, "density_g_per_cm3": 5.295, "youngs_modulus_gpa": 24.103, "mean_coordination": 2.939, "mean_bond_length_angstrom": 2.664, "formation_energy_ev_per_atom": -0.049, "bulk_modulus_gpa": 18.691, "shear_modulus_gpa": 9.378, "failures": [], "structure_from_the_learned_potential": {"cubic_cell_side_angstrom": 14.142, "positions_angstrom": {"Ge": [[1.177, 10.287, 1.126], [6.799, 8.295, 9.851], [14.067, 8.368, 6.878], [10.465, 12.249, 6.594], [12.105, 1.149, 6.113], [2.417, 3.197, 2.738], [13.532, 12.94, 1.327], [0.867, 2.534, 6.082], [4.517, 8.69, 13.965], [3.504, 5.724, 4.622], [6.551, 10.001, 7.172], [13.851, 1.318, 1.93], [5.73, 0.414, 3.811], [10.057, 12.866, 13.919], [9.601, 1.15, 3.412], [4.945, 3.691, 2.943], [0.683, 4.693, 13.582], [11.951, 9.242, 9.963], [2.768, 0.332, 10.861], [1.902, 9.357, 9.486], [0.227, 12.223, 9.146], [4.713, 12.024, 1.577]], "Sb": [[5.659, 7.936, 3.527], [12.182, 4.663, 13.608], [3.597, 7.019, 7.904], [7.247, 8.158, 1.127], [11.917, 10.106, 1.362], [6.009, 0.167, 9.768], [8.315, 1.879, 10.154], [10.776, 13.347, 10.529], [9.721, 2.346, 1.011], [3.388, 13.448, 7.379], [3.097, 13.972, 0.751], [6.685, 2.89, 12.29], [11.934, 5.276, 9.595], [7.107, 5.607, 4.408], [12.16, 3.467, 2.183], [6.92, 10.295, 4.51], [1.648, 6.779, 0.86], [9.196, 5.997, 9.469], [7.619, 1.575, 6.407], [13.882, 7.925, 4.137], [6.973, 11.213, 0.246], [7.377, 3.987, 8.444], [8.142, 12.073, 10.427], [5.154, 4.339, 10.328], [8.433, 5.451, 12.185], [9.932, 8.301, 2.452], [11.694, 2.966, 11.289], [12.742, 10.584, 4.108], [7.587, 5.32, 1.48], [5.892, 6.729, 11.8], [9.472, 6.584, 5.865], [9.175, 9.315, 10.677], [11.467, 6.264, 3.779], [9.582, 9.322, 5.073], [9.97, 7.815, 13.01], [0.19, 2.716, 10.128], [12.455, 7.156, 11.713], [3.626, 1.829, 8.825]], "Se": [[6.778, 7.552, 7.527], [11.42, 11.603, 12.457], [5.406, 10.193, 9.288], [0.502, 0.555, 11.54], [1.617, 4.487, 11.409], [5.095, 1.982, 5.456], [11.822, 8.439, 7.704], [7.889, 13.462, 13.099], [1.479, 2.619, 0.506], [9.121, 3.042, 4.795], [5.995, 13.13, 7.391], [2.353, 8.192, 12.894], [4.32, 0.443, 12.684], [1.079, 10.532, 7.321], [3.022, 12.309, 9.782], [11.77, 11.721, 8.736], [5.098, 4.995, 0.816], [4.414, 12.638, 3.942], [9.807, 11.871, 1.869], [0.937, 7.038, 8.665], [13.279, 7.375, 1.157], [10.216, 0.542, 7.49], [1.205, 4.967, 3.787], [8.713, 10.918, 7.95], [1.353, 1.291, 3.822], [1.252, 12.351, 13.811], [7.975, 13.71, 4.386], [11.683, 0.052, 4.002], [3.531, 9.938, 1.914], [14.101, 0.275, 6.957], [11.329, 0.704, 13.946], [0.767, 11.854, 3.186], [5.102, 10.675, 12.655], [12.659, 3.396, 5.842], [0.017, 10.282, 10.808], [5.769, 1.481, 1.744], [3.612, 4.676, 6.875], [3.124, 8.034, 5.582]]}}, "structure_relaxed_by_dft": {"cubic_cell_side_angstrom": 14.249, "positions_angstrom": {"Ge": [[0.89, 10.542, 1.563], [6.889, 8.434, 9.898], [0.149, 8.604, 7.056], [10.62, 12.425, 6.735], [11.955, 1.257, 6.161], [2.365, 3.336, 2.697], [13.317, 13.184, 1.611], [0.695, 2.485, 6.267], [4.497, 8.471, 13.83], [3.717, 5.784, 4.557], [6.724, 9.934, 7.077], [13.66, 1.544, 1.999], [5.573, 0.212, 3.862], [10.001, 12.771, 14.097], [9.429, 1.309, 3.428], [4.976, 3.529, 2.885], [0.596, 4.665, 13.519], [12.283, 9.657, 10.128], [2.767, 0.26, 11.039], [2.234, 9.369, 9.768], [0.646, 12.304, 9.188], [4.407, 11.994, 1.596]], "Sb": [[5.928, 8.08, 3.398], [12.176, 4.804, 13.366], [3.776, 6.935, 7.879], [7.785, 8.079, 1.17], [12.036, 10.302, 1.6], [6.088, 0.469, 10.254], [8.515, 2.025, 10.385], [10.77, 13.388, 10.736], [9.486, 2.27, 0.896], [3.67, 13.96, 7.29], [2.748, 13.97, 0.893], [6.408, 2.679, 12.223], [12.109, 5.518, 9.503], [7.178, 5.691, 4.49], [11.847, 3.627, 1.872], [7.192, 10.359, 4.478], [1.626, 6.782, 0.585], [9.36, 6.11, 9.755], [7.502, 1.397, 6.57], [14.204, 8.233, 4.386], [6.661, 11.141, 0.223], [7.712, 4.085, 8.568], [8.157, 12.081, 10.414], [5.366, 4.581, 10.281], [8.749, 5.645, 12.54], [10.349, 8.133, 2.558], [11.891, 3.085, 11.03], [12.781, 10.754, 4.422], [7.743, 5.2, 1.632], [6.147, 6.816, 11.928], [9.694, 6.512, 5.801], [9.361, 9.382, 10.452], [12.032, 6.189, 3.95], [9.816, 9.271, 5.114], [10.134, 8.128, 12.96], [0.323, 2.625, 10.031], [12.663, 7.321, 11.713], [3.773, 1.945, 9.173]], "Se": [[7.028, 7.562, 7.595], [11.429, 11.568, 12.596], [5.423, 10.245, 9.066], [0.437, 0.488, 11.524], [1.676, 4.38, 11.399], [4.816, 1.768, 5.48], [12.165, 8.734, 7.808], [7.768, 13.274, 13.32], [1.286, 2.631, 0.525], [9.015, 3.075, 4.931], [6.108, 13.184, 7.423], [2.455, 7.938, 12.563], [4.122, 0.257, 13.003], [1.551, 10.549, 7.439], [3.203, 12.481, 9.807], [11.992, 12.097, 8.826], [5.287, 4.874, 0.804], [4.426, 12.425, 4.001], [9.718, 11.72, 1.93], [1.143, 7.149, 8.737], [13.422, 7.439, 0.956], [10.097, 0.558, 7.603], [1.368, 5.321, 3.574], [8.801, 11.085, 7.926], [1.133, 1.55, 3.85], [0.829, 12.462, 14.11], [7.912, 13.89, 4.497], [11.509, 0.201, 4.025], [3.265, 9.896, 1.818], [13.932, 0.244, 6.92], [11.193, 0.586, 14.078], [0.627, 12.208, 3.466], [5.059, 10.556, 12.556], [12.622, 3.496, 6.135], [0.323, 10.489, 10.931], [5.56, 1.238, 1.764], [3.505, 4.653, 6.789], [3.483, 8.093, 5.572]]}}, "run_times": ["melt and quench on a learned NEP in LAMMPS, and an anneal on PET-MAD-S 1.6, 6 runs (98 to 102 atoms): 1,105 to 1,351 s each on 4 vCPUs (AMD EPYC).", "r²SCAN+rVV10 relaxation in VASP, 6 runs (98 to 102 atoms): 375 to 1,826 s each on 16 vCPUs (AMD EPYC, Intel Xeon).", "r²SCAN response to a field in VASP, 3 runs (98 to 102 atoms): 2,916 to 3,822 s each on 16 vCPUs (AMD EPYC).", "r²SCAN+rVV10 force constants in VASP, 2 runs (98 atoms): 388 to 588 s each on 16 vCPUs (AMD EPYC, Intel Xeon).", "r²SCAN+rVV10 elastic constants in VASP, 6 runs (98 to 102 atoms): 631 to 1,219 s each on 16 vCPUs (AMD EPYC, Intel Xeon).", "HSE06 levels in VASP, 4 runs (98 to 102 atoms): 154 to 420 s each on 16 vCPUs (AMD EPYC, Intel Xeon).", "r²SCAN optical spectrum in VASP, 4 runs (98 to 102 atoms): 313 to 757 s each on 16 vCPUs (AMD EPYC, Intel Xeon).", "r²SCAN response to a field in VASP, with no result: 4,771 s on 16 vCPUs (AMD EPYC)."]}